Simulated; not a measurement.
{"formula": "C28H28O2P2", "space_group": "P-1", "property": "band gap", "method": {"name": "HSE06, without phonons or spin–orbit coupling, but for the values that name the coupling", "program": "dft", "known_error": "In our tests on crystals of molecules or rare-gas atoms, HSE06's gap was 2 to 4.6 eV narrower than our G₀W₀'s and 3.8 narrower than one measured band gap, though 0.3 above one edge of absorption."}, "notes": ["HSE06's band edges were sought on its k-mesh, at points where the ground state's bands lie at or near their edges, and where its own levels pointed to a narrower gap. So a place that symmetry doesn't fix is usually taken from those bands, and is only rough.", "Coordinates of k are in the reciprocal axes of the conventional cell."], "values": {"band_gap_eV": 5.06, "gap_type": "direct", "valence_top_at": "near k = (−0.42, 0.33, 0.19)", "conduction_bottom_at": "near k = (−0.42, 0.33, 0.19)", "least_direct_gap_eV": 5.06, "band_gap_with_spin_orbit_eV": 5.06}, "structure": {"cell": {"a": 5.741, "b": 8.686, "c": 12.201, "alpha": 100.1, "beta": 103.27, "gamma": 104.79}, "sites": [["C", "2i", 0.0263, 0.2645, 0.1308], ["C", "2i", 0.0461, 0.4478, 0.4581], ["C", "2i", 0.0646, 0.6968, 0.9732], ["C", "2i", 0.079, 0.1854, 0.7473], ["C", "2i", 0.0925, 0.7352, 0.5659], ["C", "2i", 0.1382, 0.8049, 0.8104], ["C", "2i", 0.166, 0.0664, 0.6912], ["C", "2i", 0.1916, 0.3511, 0.7575], ["C", "2i", 0.3221, 0.7296, 0.02], ["C", "2i", 0.3681, 0.1153, 0.6461], ["C", "2i", 0.3967, 0.8361, 0.8568], ["C", "2i", 0.3885, 0.3989, 0.7095], ["C", "2i", 0.4768, 0.2812, 0.6544], ["C", "2i", 0.4871, 0.7996, 0.9618], ["H", "2i", 0.0187, 0.4857, 0.3763], ["H", "2i", 0.0492, 0.7798, 0.4873], ["H", "2i", 0.0659, 0.3589, 0.9827], ["H", "2i", 0.0799, 0.8531, 0.2189], ["H", "2i", 0.1241, 0.4433, 0.8011], ["H", "2i", 0.2257, 0.2872, 0.1675], ["H", "2i", 0.2486, 0.4705, 0.493], ["H", "2i", 0.2968, 0.7587, 0.5953], ["H", "2i", 0.3121, 0.1711, -0.0001], ["H", "2i", 0.395, 0.7018, 0.1019], ["H", "2i", 0.372, 0.6823, 0.3839], ["H", "2i", 0.441, 0.0251, 0.6041], ["H", "2i", 0.4698, 0.5275, 0.7128], ["H", "2i", 0.5269, 0.8894, 0.8115], ["P", "2i", -0.0018, 0.1468, 0.3236], ["O", "2i", 0.2753, 0.1789, 0.3444]], "relaxed_in": "r²SCAN+rVV10", "starting_structure": "a measured one from the Crystallography Open Database"}, "ground_state": {"method": "r²SCAN+rVV10", "program": "dft", "energy_above_hull_meV_per_atom": 129, "band_gap_eV": 4.28, "magnetic_order": "none"}, "notes_on_the_results": {"notes": ["The valence bands are as high at a point near k = (0.48, −0.4, 0.29), to within 0.01 eV.", "Spin–orbit coupling doesn't change the gap in r²SCAN on this structure, and so is taken not to change HSE06's.", "The remaining notes are on the crystal's structure and ground state.", "Its volume ends 6% smaller than in the measured structure from which it began. The calculation leaves out thermal and zero-point expansion."]}, "run_times": {"this_property": ["HSE06 single point with band energies (60 atoms, 12 k-points, bands at 7 k-points): 27 s on 16 vCPUs (AMD EPYC).", "r²SCAN single point, 2 runs (60 atoms): 7 s (24 k-points) and 18 s (80 k-points) on 16 vCPUs (AMD EPYC).", "r²SCAN single point with band energies, 3 runs (60 atoms, 24 k-points): from 8 s (bands at 15 k-points) to 52 s (bands at 110 k-points) on 16 vCPUs, summing to 73 s.", "r²SCAN+SOC single point with band energies (60 atoms, 24 k-points, with a search for the band edges over many further k-points): 25 s on 16 vCPUs (AMD EPYC).", "Together these used 40 vCPU-minutes.", "Of these, the runs added for a study of the band edges with spin–orbit coupling (methods run: r²SCAN, r²SCAN+SOC) used 33 vCPU-minutes.", "A calculation may also rest on runs that weren't added for it."]}}